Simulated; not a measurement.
{"formula": "Ca2Pd3Zn", "space_group": "R-3m", "property": "relaxed structure and formation energy", "method": {"name": "r²SCAN", "program": "dft", "known_error": "On alloys and other crystals with few anions or none in our tests, it missed measured formation enthalpies by 0.05 eV per atom and volumes by 1.5% on average. Its competing phases and elements may have used any of our builds. Put on one zero, their energies agreed within 0.13 meV per atom in nine of ten, but about one magnetic run in fifty ended in another state."}, "notes": ["A learned potential took the relaxation's first steps, and DFT finished it. No distortion of lower symmetry was looked for, except any that an order of spins or orbitals brings, so the crystal may be unstable against one.", "The hull is built from a list of measured and predicted phases of these elements, in the same method. Most of those were relaxed by a learned potential and then loosely by DFT, which in a few left the potential's cell as it was.", "In our tests the cohesive energies of 22 transition metals missed by 0.4 eV per atom on average, and a compound carries its elements' errors in proportion.", "The states at the Fermi level are averaged over about 0.1 eV.", "The formation energy is relative to fcc Ca, fcc Pd (ferromagnetic in r²SCAN, unlike the real metal; the moments lower that metal by about 10 meV per Pd atom) and hcp Zn.", "Our list of phases has no other structure of this formula, so none was compared."], "structure": {"cell": {"a": 5.602, "c": 12.353}, "sites": [["Ca", "6c", 0, 0, 0.3724], ["Pd", "9d", 0.5, 0, 0.5], ["Zn", "3a", 0, 0, 0]], "relaxed_in": "r²SCAN", "before_relaxation": {"source": "a calculated one from the Alexandria database", "space_group": "R-3m", "cell": {"a": 5.646, "c": 12.493}, "sites": [["Ca", "6c", 0, 0, 0.3728], ["Pd", "9d", 0.5, 0, 0.5], ["Zn", "3a", 0, 0, 0]]}}, "values": {"formation_energy_eV_per_atom": -0.733, "energy_above_hull_meV_per_atom": 0, "cohesive_energy_eV_per_atom": 3.72, "band_gap_eV": 0.0, "states_at_fermi_level_per_eV_per_atom": 0.3, "unenhanced_sommerfeld_coefficient_mJ_per_K2_per_mol_of_atoms": 0.71, "density_g_per_cm3": 6.9, "volume_Å3_per_atom": 18.65, "magnetic_order": "none", "dimensions_of_bonding": 3, "is_polar": false, "nearest_neighbours_Å": {"Pd–Zn": 2.62, "Ca–Pd": 3.01}, "neighbours": {"Ca": "9 Pd (3 at 3.01 and 6 at 3.21 Å), 4 Ca (1 at 3.15 and 3 at 3.38 Å) and 3 Zn at 3.27 Å", "Pd": "2 Zn at 2.62 Å, 4 Pd at 2.80 Å and 6 Ca (2 at 3.01 and 4 at 3.21 Å) [icosahedron]", "Zn": "6 Pd at 2.62 Å and 6 Ca at 3.27 Å [icosahedron]"}, "lowest_mixture_of_other_formulas": [{"formula": "Ca2Pd2Zn", "space_group": "Immm", "share_of_atoms": 0.5, "formation_energy_eV_per_atom": -0.701, "structure_is_by_analogy": true}, {"formula": "Ca3Pd7Zn2", "space_group": "R-3m", "share_of_atoms": 0.4, "formation_energy_eV_per_atom": -0.69, "structure_is_by_analogy": true}, {"formula": "CaPd2", "space_group": "Fd-3m", "share_of_atoms": 0.1, "formation_energy_eV_per_atom": -0.716, "structure_is_from": "the Materials Project"}], "energy_above_that_mixture_meV_per_atom": -35}, "notes_on_the_results": {"notes": ["The relaxed crystal is itself among the listed phases, one from Alexandria.", "No lower state came from starting with parallel spins."]}, "run_times": {"relaxation_and_ground_state": ["The learned potential PET-MAD, first guess at the structure, which DFT may not use (6 atoms): 19 s on 4 vCPUs (AMD EPYC).", "r²SCAN single point, 4 runs (6 atoms): from 4 s (7×7×7 k-mesh, light settings) to 9 s (7×7×7 k-mesh, spin-polarised, light settings) on 4 vCPUs, summing to 25 s.", "r²SCAN single point (6 atoms, 784 k-points): 4 s on 16 vCPUs (AMD EPYC).", "r²SCAN relaxation (6 atoms, 7×7×7 k-mesh, 5 steps): 13 s on 4 vCPUs (Intel Xeon Platinum 8259CL).", "r²SCAN single point with band energies (6 atoms, 500 k-points, bands at 247 k-points): 16 s on 4 vCPUs (Intel Xeon Platinum 8488C).", "Together these used 5.9 vCPU-minutes."]}}